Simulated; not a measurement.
{"material": "amorphous SiO₂/largely crystalline HfO₂ with an oxide layer of 50% Li and 50% Sc", "family": "dipole layers between amorphous silica and largely crystalline hafnia", "design": {"dopant": "Sc", "codopant": "Li", "share": 50}, "added_cations_1e14_per_cm2": {"Li": 3.63, "Sc": 3.63}, "method": "Learned potentials made this structure. NEP89 quenched the two films, and PET-MAD relaxed them, and then, with every mass set to 25 u, melted the middle of the stack at 5000 K, held it at 3200 K for 4.5 ps, cooled it to 1400 K in 9 ps and then to 100 K, and relaxed it. r²SCAN at 500 eV (PAW, Γ point, dipole correction) then relaxed it for up to 12 steps, towards 0.12 eV/Å. Atoms tagged 0 stayed where the potentials put them, and those tagged 2 moved as one body. The undoped stacks' and crystalline oxides' values were calculated beforehand in the DFT code, with the same PAW files. A threshold shift is the vacuum step of a blank, which is the same stack with a layer of HfO₂, less this stack's.", "check_against_measurements": "This method missed its check: for six elements, differences between mean shifts were 0.32 V off, where 0.25 was allowed and predicting no change gives 0.44. That supports a large change's direction, and not its size. The other quantities are unchecked. No measured shift was compared for Li. Measured with Sc alone, in other stacks: −0.05 V for a whole film of its oxide, with fixed charge taken out (Adachi et al., ECS Transactions 11(4), 157, 2007).", "limits": "There is no silicon channel, gate metal or fixed charge, and the layer was put at the interface by hand. The potentials have no explicit long-range electrostatics. PET-MAD's energies favour large dipoles more than r²SCAN's do, so it probably exaggerates differences between layers. The slab's free faces can set its gap. The melt's height is fixed by an assumed volume for each oxide, which the added thickness mostly repeats.", "note": "This is one small glass. Its step scatters from glass to glass by 0.6 to 1.2 V, depending on the layer, so only the mean of many is a prediction. A state's shares are as the DFT code divides it among the atoms, and another division would give other shares.", "zero_of_the_shifts": "The blank only adds HfO₂ to HfO₂, which should shift nothing, yet its vacuum step lies 0.26 ± 0.05 V from that of the stack with no layer, for an unknown cause. So the zero of these shifts is unsure by about that much, and those from the blank were mostly more negative than the measured ones.", "threshold_shift_of_all_cells_V": {"mean": -0.654, "standard_error": 0.082, "cells": 128, "mean_from_the_stack_with_no_layer": -0.389}, "r2SCAN": {"vacuum_step_hafnia_less_silica_eV": 0.436, "slab_gap_eV": 3.702, "highest_filled_state_shares": {"Si": 0.0, "O": 0.95, "Hf": 0.05, "Sc": 0.0, "Li": 0.0}, "lowest_empty_state_shares": {"Si": 0.27, "O": 0.68, "Hf": 0.0, "Sc": 0.01, "Li": 0.04}, "threshold_shift_V": -2.062, "largest_force_left_eV_per_angstrom": 0.104, "dopants": {"Li": {"effective_coordination_number": 3.0, "oxygen_bond_angstrom": 1.962, "share_of_its_oxygens_on_Si": 0.42, "share_of_its_oxygens_on_Hf": 0.58}, "Sc": {"effective_coordination_number": 4.38, "oxygen_bond_angstrom": 2.068, "share_of_its_oxygens_on_Si": 0.47, "share_of_its_oxygens_on_Hf": 0.53}}, "Si_O_Si_bridges": 42, "oxygens_on_one_Si": 12, "O_O_bonds": 0}, "structure_from_the_learned_potentials": {"cell_angstrom": [10.5, 10.5, 28.0], "elements": "Si Si O O Si O O Si O Si Si Si O O O O Si Si O O O O Si O O O O O Si O Si O O O O O Si O Si O Si O O O O O O O O O Si O Si Si Si Si O Si O O O O O Si Si O O O O O O Si O O O O O O Hf O O O O O Hf O O Hf O Hf O O Hf O O O Hf Hf O Hf Hf O O Hf O O O O Hf Hf O Hf Hf Hf O O O O Hf O O O O O O O Hf O Hf Hf O O Hf O O O O Hf Hf Hf O Hf O O O O Sc Li Sc O O Li O O Sc Li Li Sc O O", "tags": "1001111011100101110100101010010110101001110001111110100011100001001110101122122121122222211111211212222112122221212111122211111121222121212111221111111111111111", "positions_angstrom": [[6.26, 3.982, 14.45], [10.06, 7.42, 6.194], [2.42, 7.739, 7.332], [3.698, 7.912, 9.568], [0.592, 2.698, 12.777], [0.04, 3.344, 9.093], [6.127, 4.686, 11.343], [6.4, 3.985, 6.74], [6.431, 0.11, 10.872], [3.126, 1.89, 11.689], [5.363, 10.187, 12.036], [7.18, 6.887, 5.888], [9.618, 8.591, 7.246], [2.43, 9.473, 17.269], [2.889, 2.609, 8.256], [0.874, 9.747, 10.138], [9.483, 2.69, 10.244], [7.65, 4.662, 11.935], [6.654, 5.325, 5.798], [10.345, 6.635, 13.504], [2.307, 5.9, 5.537], [6.117, 7.909, 5.157], [4.509, 4.725, 11.258], [0.992, 3.598, 6.73], [4.46, 4.493, 9.66], [8.722, 7.001, 5.328], [9.743, 8.263, 11.551], [6.251, 1.048, 8.304], [8.091, 9.01, 7.61], [5.176, 2.799, 14.533], [3.432, 8.661, 8.182], [2.404, 1.322, 10.338], [0.93, 4.235, 12.56], [0.709, 1.144, 8.178], [8.518, 3.908, 10.766], [4.889, 4.062, 7.31], [9.107, 7.294, 12.695], [2.571, 5.163, 8.011], [4.986, 8.916, 5.782], [1.948, 7.801, 11.477], [1.701, 0.295, 9.242], [0.973, 9.692, 12.949], [0.806, 8.001, 5.29], [0.138, 6.085, 6.955], [6.625, 2.439, 6.159], [4.356, 0.947, 11.995], [8.43, 1.57, 9.712], [7.503, 3.821, 13.295], [10.364, 2.081, 11.435], [8.196, 6.164, 11.957], [3.523, 7.693, 11.158], [2.778, 10.134, 8.175], [0.746, 8.925, 11.574], [1.266, 2.675, 8.065], [3.678, 4.028, 8.376], [6.469, 0.862, 6.679], [3.918, 6.17, 11.628], [5.135, 9.786, 14.824], [6.074, 10.037, 13.47], [7.447, 4.266, 7.94], [7.717, 10.283, 6.623], [4.834, 8.659, 7.388], [3.55, 8.438, 5.095], [7.231, 0.475, 9.524], [1.484, 5.181, 6.785], [7.299, 7.582, 7.373], [3.699, 3.432, 11.757], [7.894, 9.552, 9.1], [10.138, 2.368, 14.027], [5.354, 0.035, 5.754], [4.528, 8.801, 11.775], [2.321, 7.546, 5.718], [10.234, 10.476, 17.686], [1.661, 0.79, 15.49], [3.654, 4.381, 22.854], [6.1, 7.875, 22.901], [7.711, 0.724, 19.219], [6.42, 6.124, 21.089], [7.536, 0.876, 21.369], [0.361, 5.796, 17.888], [3.699, 6.12, 20.893], [0.301, 2.829, 17.064], [2.546, 7.801, 19.299], [8.953, 9.623, 20.892], [7.537, 4.375, 21.375], [8.907, 7.876, 22.85], [3.653, 0.876, 22.844], [2.288, 7.873, 21.371], [6.095, 0.871, 22.894], [1.692, 4.364, 17.112], [7.931, 4.624, 19.12], [2.067, 1.914, 12.934], [8.821, 9.566, 18.791], [5.251, 8.287, 15.388], [8.901, 0.878, 22.846], [5.001, 0.724, 18.719], [1.3, 7.728, 17.657], [10.201, 6.123, 22.478], [5.496, 5.377, 14.23], [2.288, 4.375, 21.375], [4.953, 9.621, 22.473], [6.418, 2.626, 21.087], [1.173, 9.624, 21.091], [6.63, 4.624, 17.624], [3.022, 2.498, 17.107], [6.099, 4.37, 22.905], [2.474, 4.188, 15.22], [8.947, 2.629, 20.893], [4.95, 6.122, 22.481], [2.285, 0.875, 21.373], [3.698, 2.631, 20.894], [9.112, 6.297, 18.842], [7.54, 7.873, 21.374], [4.17, 2.674, 18.808], [1.169, 6.123, 21.084], [5.87, 2.773, 17.546], [8.166, 6.34, 17.003], [7.776, 7.808, 19.283], [9.339, 3.104, 15.634], [8.905, 4.381, 22.851], [3.701, 9.621, 20.888], [1.168, 2.624, 21.084], [2.454, 0.905, 19.208], [4.995, 8.066, 18.607], [2.594, 4.29, 18.994], [0.23, 8.159, 15.929], [1.37, 0.977, 17.418], [8.277, 1.588, 16.27], [10.2, 9.623, 22.48], [4.066, 6.257, 18.748], [0.85, 7.871, 22.901], [0.844, 0.875, 22.902], [4.95, 2.624, 22.48], [10.285, 8.048, 18.89], [0.848, 4.371, 22.901], [10.333, 5.003, 15.436], [3.657, 7.874, 22.843], [3.808, 9.622, 18.814], [10.199, 2.624, 22.478], [9.358, 6.833, 15.426], [5.133, 4.522, 19.112], [6.727, 0.895, 17.403], [6.424, 9.622, 21.081], [8.947, 6.126, 20.892], [5.394, 0.357, 15.999], [8.292, 7.813, 14.007], [3.374, 2.035, 15.061], [9.222, 4.631, 8.004], [4.303, 6.562, 15.319], [3.647, 10.228, 14.328], [2.578, 7.217, 14.441], [9.08, 10.348, 16.064], [7.665, 9.541, 17.138], [5.338, 6.012, 17.067], [1.455, 5.508, 13.989], [6.57, 4.221, 9.478], [6.45, 7.949, 17.254], [1.909, 9.324, 14.648], [7.38, 4.072, 15.714], [2.774, 6.298, 17.108]]}, "structure_after_r2SCAN": {"cell_angstrom": [10.5, 10.5, 28.0], "elements": "Si Si O O Si O O Si O Si Si Si O O O O Si Si O O O O Si O O O O O Si O Si O O O O O Si O Si O Si O O O O O O O O O Si O Si Si Si Si O Si O O O O O Si Si O O O O O O Si O O O O O O Hf O O O O O Hf O O Hf O Hf O O Hf O O O Hf Hf O Hf Hf O O Hf O O O O Hf Hf O Hf Hf Hf O O O O Hf O O O O O O O Hf O Hf Hf O O Hf O O O O Hf Hf Hf O Hf O O O O Sc Li Sc O O Li O O Sc Li Li Sc O O", "tags": "1001111011100101110100101010010110101001110001111110100011100001001110101122122121122222211111211212222112122221212111122211111121222121212111221111111111111111", "positions_angstrom": [[6.443, 4.041, 14.488], [10.06, 7.42, 6.194], [2.42, 7.739, 7.332], [3.701, 7.919, 9.568], [0.682, 2.755, 12.8], [0.059, 3.346, 9.105], [6.183, 4.76, 11.31], [6.4, 3.985, 6.74], [6.463, 0.142, 10.872], [3.18, 1.865, 11.707], [5.437, 10.166, 12.062], [7.18, 6.887, 5.888], [9.618, 8.591, 7.246], [2.635, 9.545, 17.335], [2.889, 2.609, 8.256], [0.93, 9.775, 10.19], [9.5, 2.719, 10.274], [7.702, 4.728, 11.922], [6.654, 5.325, 5.798], [10.452, 6.596, 13.519], [2.307, 5.9, 5.537], [6.117, 7.909, 5.157], [4.561, 4.712, 11.266], [0.992, 3.598, 6.73], [4.462, 4.453, 9.67], [8.722, 7.001, 5.328], [9.844, 8.29, 11.623], [6.251, 1.048, 8.304], [8.091, 9.01, 7.61], [5.375, 2.85, 14.599], [3.432, 8.661, 8.182], [2.44, 1.358, 10.33], [1.095, 4.27, 12.56], [0.709, 1.144, 8.178], [8.543, 3.977, 10.713], [4.889, 4.062, 7.31], [9.216, 7.306, 12.755], [2.571, 5.163, 8.011], [4.986, 8.916, 5.782], [2.042, 7.861, 11.541], [1.721, 0.315, 9.261], [1.07, 9.744, 13.015], [0.806, 8.001, 5.29], [0.138, 6.085, 6.955], [6.625, 2.439, 6.159], [4.36, 0.863, 11.996], [8.451, 1.597, 9.72], [7.588, 3.855, 13.254], [10.362, 2.157, 11.493], [8.272, 6.218, 11.982], [3.597, 7.697, 11.174], [2.778, 10.134, 8.175], [0.835, 8.971, 11.649], [1.266, 2.675, 8.065], [3.678, 4.028, 8.376], [6.469, 0.862, 6.679], [3.94, 6.15, 11.609], [5.325, 9.801, 14.859], [6.212, 10.056, 13.461], [7.447, 4.266, 7.94], [7.717, 10.283, 6.623], [4.834, 8.659, 7.388], [3.55, 8.438, 5.095], [7.255, 0.497, 9.531], [1.484, 5.181, 6.785], [7.299, 7.582, 7.373], [3.834, 3.382, 11.794], [7.913, 9.572, 9.091], [10.279, 2.473, 14.098], [5.354, 0.035, 5.754], [4.679, 8.745, 11.757], [2.321, 7.546, 5.718], [10.459, 10.568, 17.735], [1.939, 0.89, 15.552], [3.899, 4.468, 22.921], [6.345, 7.962, 22.969], [7.923, 0.8, 19.264], [6.664, 6.211, 21.157], [7.781, 0.963, 21.437], [0.598, 5.86, 18.001], [3.944, 6.207, 20.961], [0.53, 2.906, 17.13], [2.771, 7.869, 19.353], [9.198, 9.71, 20.96], [7.782, 4.462, 21.443], [9.152, 7.963, 22.918], [3.898, 0.963, 22.912], [2.533, 7.96, 21.439], [6.34, 0.958, 22.962], [1.907, 4.455, 17.202], [8.154, 4.709, 19.179], [2.109, 1.911, 12.92], [9.038, 9.657, 18.853], [5.497, 8.312, 15.45], [9.146, 0.965, 22.913], [5.214, 0.797, 18.749], [1.524, 7.802, 17.728], [10.446, 6.21, 22.546], [5.656, 5.424, 14.267], [2.533, 4.462, 21.443], [5.198, 9.708, 22.54], [6.663, 2.713, 21.155], [1.418, 9.711, 21.159], [6.856, 4.702, 17.682], [3.24, 2.63, 17.19], [6.344, 4.458, 22.972], [2.667, 4.202, 15.242], [9.192, 2.716, 20.961], [5.195, 6.209, 22.548], [2.53, 0.962, 21.441], [3.943, 2.718, 20.962], [9.334, 6.382, 18.923], [7.784, 7.96, 21.442], [4.413, 2.763, 18.884], [1.414, 6.21, 21.152], [6.097, 2.853, 17.596], [8.414, 6.38, 17.06], [8.012, 7.894, 19.343], [9.554, 3.19, 15.74], [9.15, 4.468, 22.918], [3.946, 9.708, 20.956], [1.413, 2.711, 21.151], [2.681, 0.99, 19.266], [5.208, 8.152, 18.648], [2.828, 4.394, 19.067], [0.454, 8.209, 15.971], [1.602, 1.048, 17.482], [8.495, 1.684, 16.344], [10.445, 9.71, 22.548], [4.296, 6.332, 18.812], [1.095, 7.958, 22.968], [1.089, 0.962, 22.97], [5.195, 2.711, 22.547], [10.508, 8.135, 18.932], [1.093, 4.458, 22.969], [10.611, 5.088, 15.526], [3.902, 7.961, 22.911], [4.023, 9.699, 18.884], [10.444, 2.711, 22.545], [9.573, 6.892, 15.488], [5.374, 4.607, 19.176], [6.923, 0.952, 17.447], [6.669, 9.709, 21.149], [9.192, 6.213, 20.96], [5.624, 0.384, 16.01], [8.458, 7.839, 14.087], [3.516, 2.284, 15.159], [9.208, 4.643, 8.134], [4.49, 6.623, 15.383], [3.825, 10.094, 14.332], [2.747, 7.216, 14.478], [9.291, 10.451, 16.144], [7.898, 9.618, 17.188], [5.554, 6.077, 17.118], [1.62, 5.546, 14.02], [6.602, 4.227, 9.497], [6.628, 8.034, 17.243], [2.065, 9.378, 14.71], [7.597, 4.171, 15.715], [2.996, 6.36, 17.144]]}, "run_times": ["melt and quench of 2 cells with the learned potential PET-MAD, 64 runs (160 atoms): 2,253 to 5,041 s each on 4 vCPUs (AMD EPYC, Intel Xeon).", "r²SCAN relaxation, 128 runs (160 atoms): 98 to 742 s each on 16 vCPUs (AMD EPYC, Intel Xeon).", "HSE06 single point, 4 runs (160 atoms): 437 to 565 s each on 16 vCPUs (AMD EPYC)."]}